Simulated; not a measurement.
{"formula": "CrPd15Sb4", "space_group": "P4/mmm", "property": "relaxed structure and formation energy", "method": {"name": "r²SCAN", "program": "dft", "known_error": "On magnetic metals in our tests, it missed measured formation enthalpies by 0.08 eV per atom and volumes by 2% on average. Its competing phases and elements may have used any of our builds. Put on one zero, their energies agreed within 0.13 meV per atom in nine of ten, but about one magnetic run in fifty ended in another state."}, "notes": ["A learned potential took the relaxation's first steps, and DFT finished it. No distortion of lower symmetry was looked for, except any that an order of spins or orbitals brings, so the crystal may be unstable against one.", "The values with spin–orbit coupling rest on a further run, with no atom moved and the spins started along c. All the others leave it out.", "The hull is built from a list of measured and predicted phases of these elements, in the same method. Most of those were relaxed by a learned potential and then loosely by DFT, which in a few left the potential's cell as it was.", "In our tests the cohesive energies of 22 transition metals missed by 0.4 eV per atom on average, and a compound carries its elements' errors in proportion.", "The states at the Fermi level are averaged over about 0.1 eV.", "A label such as Pd1 counts that element's sites, in the structure's order.", "Our list of phases has no other structure of this formula, so none was compared.", "r²SCAN puts the magnetic metals Cr, Fe and Co too low in energy beside many of their compounds, so one that has been made can seem unstable, most of all where that element is among its competing phases. In our tests, the formation energies of CoSb, Co₂P, Zr₂Co, HfCo₂, FeGe, FeSi and Cr₃Si lay about 0.1 to 0.2 eV per atom above measured ones, but those of Pt's alloys with Cr or Fe (CrPt₃, FePt, FePt₃ and Fe₃Pt) lay about as far below.", "r²SCAN can give a metal moments that are too large, or that the real one lacks, and can choose the wrong order."], "values": {"formation_energy_eV_per_atom": -0.328, "energy_above_hull_meV_per_atom": 45, "cohesive_energy_eV_per_atom": 4.09, "band_gap_eV": 0.0, "states_at_fermi_level_per_eV_per_atom": 0.41, "unenhanced_sommerfeld_coefficient_mJ_per_K2_per_mol_of_atoms": 0.98, "density_g_per_cm3": 11.09, "volume_Å3_per_atom": 15.99, "magnetic_order": "antiferromagnetic", "kind_of_order_is_decided_in_this_method": true, "net_moment_μB_per_formula_unit": 0.0, "formation_energy_with_spin_orbit_eV_per_atom": -0.322, "band_gap_with_spin_orbit_eV": 0.0, "states_at_fermi_level_with_spin_orbit_per_eV_per_atom": 0.42, "dimensions_of_bonding": 3, "is_polar": false, "nearest_neighbours_Å": {"Pd–Sb": 2.74, "Cr–Pd": 2.78, "Pd–Pd": 2.78}, "neighbours": {"Cr": "12 Pd (8 at 2.78 and 4 at 2.83 Å) [cuboctahedron]", "Pd1": "8 Pd at 2.78 Å and 4 Cr at 2.83 Å [cuboctahedron]", "Pd2, Pd3 and Pd4": "8 Pd at 2.81 to 2.88 Å and 4 Sb at 2.83 to 2.87 Å [cuboctahedron]", "Pd5": "2 Sb at 2.74 Å, 2 Cr at 2.78 Å and 8 Pd (2 at 2.78, 4 at 2.83 and 2 at 2.88 Å) [cuboctahedron]", "Pd6": "4 Sb (2 at 2.80 and 2 at 2.96 Å) and 8 Pd (2 at 2.81, 4 at 2.83 and 2 at 2.84 Å) [cuboctahedron]", "Sb1 and Sb2": "12 Pd at 2.74 to 2.96 Å [cuboctahedron]"}, "shortest_distances_of_other_pairs_Å": {"Cr–Sb": 3.8}, "lowest_mixture_of_other_formulas": [{"formula": "Pd20Sb7", "space_group": "R-3", "share_of_atoms": 0.72, "formation_energy_eV_per_atom": -0.439, "structure_is_from": "the Materials Project"}, {"formula": "CrPd3", "space_group": "Pm-3m", "share_of_atoms": 0.2, "formation_energy_eV_per_atom": -0.161, "structure_is_from": "the Materials Project"}, {"formula": "Pd5Sb", "space_group": "C2/m", "share_of_atoms": 0.08, "formation_energy_eV_per_atom": -0.315, "structure_is_by_analogy": true}], "energy_above_that_mixture_meV_per_atom": 45}, "structure": {"cell": {"a": 4.003, "c": 19.956}, "sites": [["Cr", "1a", 0, 0, 0], ["Pd", "1c", 0.5, 0.5, 0], ["Pd", "2e", 0, 0.5, 0.5], ["Pd", "2h", 0.5, 0.5, 0.2006], ["Pd", "2h", 0.5, 0.5, 0.4004], ["Pd", "4i", 0, 0.5, 0.0966], ["Pd", "4i", 0, 0.5, 0.2991], ["Sb", "2g", 0, 0, 0.1902], ["Sb", "2g", 0, 0, 0.3971]], "relaxed_in": "r²SCAN", "before_relaxation": {"source": "a calculated one from the Alexandria database", "space_group": "P4/mmm", "cell": {"a": 4.036, "c": 20.071}, "sites": [["Cr", "1a", 0, 0, 0], ["Pd", "1c", 0.5, 0.5, 0], ["Pd", "2e", 0, 0.5, 0.5], ["Pd", "2h", 0.5, 0.5, 0.1999], ["Pd", "2h", 0.5, 0.5, 0.4], ["Pd", "4i", 0, 0.5, 0.0959], ["Pd", "4i", 0, 0.5, 0.2986], ["Sb", "2g", 0, 0, 0.1905], ["Sb", "2g", 0, 0, 0.3972]]}}, "notes_on_the_results": {"notes": ["The formation energy is relative to antiferromagnetic bcc Cr, fcc Pd (ferromagnetic in r²SCAN, unlike the real metal; the moments lower that metal by about 10 meV per Pd atom) and rhombohedral Sb."]}, "run_times": {"relaxation_and_ground_state": ["The learned potential PET-OMat, first guess at the structure, which DFT may not use (20 atoms): 6 s on 4 vCPUs (AMD EPYC).", "r²SCAN single point, 3 runs (20 atoms, spin-polarised): from 23 s (32 k-points) to 36 s (100 k-points, light settings) on 4 vCPUs (Intel Xeon), summing to 94 s.", "r²SCAN single point, 9 runs (spin-polarised): from 15 s (20 atoms, 162 k-points, light settings) to 92 s (40 atoms, 196 k-points) on 16 vCPUs (Intel Xeon), summing to 6.8 min.", "r²SCAN relaxation, 2 runs (spin-polarised): 36 s (20 atoms, 128 k-points, 5 steps) and 54 s (40 atoms, 64 k-points, 4 steps) on 16 vCPUs (Intel Xeon).", "r²SCAN relaxation (40 atoms, 64 k-points, spin-polarised, 4 steps): 25 min on 32 vCPUs (Intel Xeon).", "r²SCAN single point, 2 runs (40 atoms, 196 k-points, spin-polarised): 17 to 20 min each on 32 vCPUs (Intel Xeon).", "r²SCAN single point with band energies (40 atoms, 196 k-points, bands at 57 k-points, spin-polarised): 4.0 min on 16 vCPUs (Intel Xeon).", "r²SCAN single point with density of states (40 atoms, 36 k-points, 288-point k-mesh for the density of states, spin-polarised): 1.7 min on 16 vCPUs (Intel Xeon).", "r²SCAN+SOC single point with density of states (40 atoms, 36 k-points, 288-point k-mesh for the density of states): 2.6 min on 16 vCPUs (AMD EPYC).", "Together these used 37 vCPU-hours."]}}